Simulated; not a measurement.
{"formula": "Pd7SnTe2", "space_group": "I4/mmm", "property": "Bader charges", "method": {"name": "r²SCAN, with Bader's analysis of the density", "program": "our DFT code", "known_error": "In our tests on over 100 crystals, our DFT code's and VASP's mean charges of an element differed by 0.01 e in the median, and by about 0.3 e at most, in perchlorates, where our DFT code's match a calculation with all the electrons."}, "notes": ["Sites are numbered by element in the order of the structure's list, and are given only where an element's atoms differ by 0.05 e or more.", "A Bader charge is not an oxidation state: in a salt it's usually smaller, and in an alloy it also counts how the atoms share the space.", "Our own script averages the atoms' charges, and gives any maximum of the density on a bond between two like atoms of a non-metal or metalloid to those atoms.", "Electrons between the atoms, as in an electride, count as an atom's unless the density has a maximum there.", "The values leave out spin–orbit coupling."], "values": {"mean_charges_e": {"Pd": -0.19, "Sn": 0.84, "Te": 0.23}, "charges_of_unlike_sites_e": {"Pd1": -0.22, "Pd2": -0.11, "Pd3": -0.22}, "mean_basin_volumes_Å3": {"Pd": 17.9, "Sn": 16.1, "Te": 21.1}}, "structure": {"cell": {"a": 4.204, "c": 20.814}, "sites": [["Pd", "2a", 0, 0, 0], ["Pd", "4d", 0, 0.5, 0.25], ["Pd", "8g", 0, 0.5, 0.0883], ["Sn", "2b", 0, 0, 0.5], ["Te", "4e", 0, 0, 0.1684]], "relaxed_in": "r²SCAN", "starting_structure": "a calculated one from the Alexandria database"}, "ground_state": {"method": "r²SCAN", "program": "our DFT code", "energy_above_hull_meV_per_atom": 57, "magnetic_order": "none"}, "run_times": {"this_property": ["Our DFT code, r²SCAN single point with Bader charges (10 atoms, 576 k-points): 31 s on 4 vCPUs (AMD EPYC)."]}}